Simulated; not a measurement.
{"formula": "Sc2Pt2In", "space_group": "Immm", "property": "optical response and colour of a metal", "method": {"name": "r²SCAN", "program": "dft", "known_error": "In our tests on 21 metals, its reflectance near 633 nm missed the measured one by 4 percentage points in the median, but by 19 to 28 in copper, TiN and AuAl₂, and in an earlier test by 38 in VN."}, "notes": ["The spectrum is that of independent particles, without local fields or spin–orbit coupling. The free electrons' damping isn't calculated, but taken as 0.1 eV. The transitions between bands are smeared by 0.1 eV, and their lifetimes, which would smooth peaks and dips, are left out.", "A reflectance is a flat surface's at normal incidence, and the colour is that of its mirror reflection in daylight. They and ε are means over polarisations. The film is free-standing and has that mean ε, and the sunlight is AM1.5G. The sphere is far smaller than the wavelength, and a value for a range is a mean over photon energy. The dip is the lowest clear local minimum from 390 to 750 nm, and its place is only rough.", "The lowest plasmon is taken as the first energy at which ε₁ rises through zero with an ε₂ under 2, or under 5 if that zero is sharp. The strongest peak of energy loss can lie far higher. Over 8 eV ε₁ often grazes zero, so the plasmon can be many eV wide, and another zero could have counted. Its energy hasn't been tested against measurement."], "caution": "The crystal's structure or ground state is in some doubt; see the notes after the results.", "structure": {"cell": {"a": 4.514, "b": 5.64, "c": 7.583}, "sites": [["Sc", "4i", 0, 0, 0.3012], ["Pt", "4g", 0, 0.2701, 0], ["In", "2b", 0, 0.5, 0.5]], "relaxed_in": "r²SCAN", "starting_structure": "a guess, made by putting other elements into a known structure and scaling its cell"}, "values": {"unscreened_plasma_energy_of_free_electrons_eV": 3.98, "least_unscreened_plasma_energy_over_polarisations_eV": 2.22, "polarisation_of_plasmon_and_onset": "along a", "lowest_plasmon_eV": 12.56, "interband_onset_eV": null, "reflectance_percent": {"450 nm": 41, "550 nm": 44, "633 nm": 47, "650 nm": 47}, "permittivity_at_633_nm": {"ε1": 2.9, "ε2": 15}, "dip_in_reflectance": {"wavelength_nm": 390, "reflectance_percent": 40}, "interband_ε2": {"0.5 eV": 52, "0.75 eV": 40, "1 eV": 22, "1.25 eV": 18, "1.5 eV": 15, "2 eV": 15, "3 eV": 11, "5 eV": 8.8}, "colour_CIELAB": {"L*": 72, "a*": 2, "b*": 4, "C*": 4}, "sunlight_absorbed_by_an_opaque_piece_percent": 47, "daylight_through_a_10_nm_film_percent": 31, "width_of_hyperbolic_range_eV": 0.0, "absorption_of_a_small_sphere_in_water_um2_per_um3": {"400 to 700 nm": 16, "700 to 1350 nm": 7.7}, "mean_interband_ε2_from_800_to_2500_nm": 27}, "ground_state": {"method": "r²SCAN", "program": "dft", "energy_above_hull_meV_per_atom": 77, "magnetic_order": "none"}, "notes_on_the_results": {"notes": ["The free electrons' plasma energy is 3.98 eV (5.2 along a, 2.2 along b and 3.9 along c). The plasmon is given for light polarised along a, where the crystal conducts best. That polarisation's ε₁ first rises through zero at 2.14 eV, but with an ε₂ of 8.8 that is too damped to count as a plasmon. The lowest zero that is sharp, or has little loss, is the plasmon at 12.56 eV.", "Up to 8 eV, the mean ε₂ of the transitions between bands has a local peak of 15 at 4.1 eV. For light polarised along a, the ε₂ of the transitions between bands is already over 1 at 0.3 eV, the lowest energy that is looked at, so no onset is given. A clear window, in which it stays under 1 just above the plasmon, is looked for only where the plasmon lies under 5 eV.", "At 633 nm, by axis, ε is −1.3 + 11i along a, 8.0 + 21i along b and 2.1 + 13i along c. Depending on the polarisation, it reflects 46% along a, 50% along b and 43% along c, a contrast of 7 points.", "The absorption of a small sphere of it in water has no strong, clear peak between 0.5 and 5 eV, but rises to 64 μm² per μm³ by 5 eV. The sphere's plasmon needs ε₁ near −3.5 and a small ε₂.", "From 0.31 eV to 2.14 eV, ε₁ is negative for one polarisation and positive for another, and that is the widest of several such stretches. But to count as hyperbolic it has to be larger in size than ε₂ in both, and no such range is 0.05 eV wide. Within that stretch it comes nearest at 0.55 eV, where ε is −72 + 41i along a, 30 + 31i along b and −41 + 107i along c.", "The remaining notes are on the crystal's structure and ground state.", "Another structure of this formula, one built by analogy with a form of Sc₂Ni₂In, in space group P4/mbm, lies 76 meV per atom below the crystal."]}, "run_times": {"this_property": ["r²SCAN single point with independent-particle optics (5 atoms, 600 k-points, 85 bands, k·p interpolation between the k-points): 79 s on 4 vCPUs (Intel Xeon)."]}}